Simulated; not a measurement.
{"property": "capture of carriers at a defect's level", "host": "Hf₀.₅Zr₀.₅O₂ in hafnia's polar orthorhombic form, with Hf and Zr in alternate (001) planes", "formula": "HfZrO4", "space_group": "Pc", "defect": "W on a site of Hf next to an interstitial H", "symbol": "W_Hf–H_i", "level": "(+2/+1)", "method": "Every value is calculated by DFT, and not measured, in our plane-wave PAW DFT code. Each is under its method's name: the screened hybrid HSE06; DD-r²SCAN, which is r²SCAN with a share of 1/ε∞ = 0.205 of unscreened exact exchange; the middle-range hybrid HISS; or plain r²SCAN, whose gap is too narrow. The cell has 144 sites, on r²SCAN's lattice, with one mean-value k-point and smooth cutoffs centred on 510 eV (HSE06 and HISS) and 540 eV (DD-r²SCAN and r²SCAN). Each charge's start came from a search of many sites, shapes and spins in r²SCAN and HSE06, on an earlier build. HSE06 relaxed those starts. To find two states that a downhill path joins, one charge's structure is then given the other charge and relaxed. Each method relaxed both states at those spins, and followed each along the line through the minima, with closed shells kept unpolarised. Lower electronic states were searched for at both minima's structures, and not at the other points. The points take a looser SCF tolerance than the default, which moved a test's energy by under 0.2 meV. Where the carrier leaves its orbital on the defect, the difference of the two curves is extended as a straight line. Levels have Kumagai and Oba's correction (Phys. Rev. B 89, 195205), and count from that method's own band edges. The ions beyond the cell are added, as a second vibration that a point charge displaces, to the relaxation energies, Huang–Rhys factors, light, barriers and cross-sections. Cross-sections follow Alkauskas, Yan and Van de Walle (Phys. Rev. B 90, 075202), on each method's anharmonic curves. All take HSE06's electron–phonon coupling with the bands within 26 meV of the edge, uncorrected for the cell's charge, and a point charge's Sommerfeld factor at HSE06's harmonic mean mass. That analysis is by our own code. There is no spin–orbit coupling, dispersion term, vibrational entropy or narrowing of the gap by vibrations.", "lab_check": {"result": "This kind missed most of the marks that were set before it was compared with measurements. Only its levels passed. The figures are HSE06's, mostly for Si, Ge and GaN, and no gate oxide or silicon nitride was checked.", "levels": "Passed in HSE06 and DD-r²SCAN, and missed in the other two. 55 of 57 were found, and missed by 0.13 eV on average (10% of the gap), and by up to 0.67. DD-r²SCAN's missed by 0.13, HISS's by 0.18 and r²SCAN's by 0.28. Differences within a host missed by 0.14 eV, which is 90% of their mean size, though those over 0.2 eV had the right sign in 93% of pairs. The only three in oxides (Ga₂O₃ and ZnO) were all about 0.4 eV too shallow (34 to 71% of their depth). HSE06's gaps of GaN and AlN are 8% too narrow, and the other hybrids' 5 to 16% too wide. Oxides' gaps may be further off.", "relaxation_energies": "Missed. 20 were too large by 0.17 eV on average (53% of the measured mean), as an offset and not a factor, and the other hybrids' were larger still. In GaN about 0.07 eV of that comes from how the measured ones are defined. Changes within a host were good to 28%, and those over 0.1 eV had the right sign in 96% of pairs. Ten phonon energies were 37% too low, largely as they leave out the ions beyond the cell.", "light": "Missed. All 16 energies were too low, by 0.45 eV on average (17%; DD-r²SCAN's missed by 12% and HISS's by 11%) and by up to 1.3 in ZnO, though changes over 0.2 eV within a host all had the right sign. Ten widths in GaN were within 11% on average, but their order was unreliable.", "cross_sections": "Missed badly. 30 of 44 got a value. The 16 that release under three times their relaxation energy were off by a median factor of 10, and by up to 10⁵. The other 14 were off by a median factor of about 6,000, and by up to 10¹⁰ or more, nearly all too low, as were all 7 at attractive centres.", "barriers": "Missed. The cross-sections' own had a value for only 11, which missed by 0.02 eV on average, or as much as their size. Of the 16 classical barriers on the curves, 8 were under 0.1 eV, and the rest were 0.12 to 2.3 eV. So a high barrier or a small cross-section here doesn't show that the real capture is slow."}, "known_error": "A random sample, of 69 levels of 25 defects, was repeated in HSE06 in a cell about twice as large, at one k-point. In gaps over 2 eV the levels moved by 0.3% of the gap on average, the relaxation energies by 1.5% of their mean and the barriers by 5% of theirs. In narrower gaps those were 1.3%, 7% and 27%, the last mostly in a few cases. Cross-sections typically moved under twofold, but at worst by over 10⁵ (in Ge). By the later, fuller set of those repeats, about one in nine distances between the minima, and one in seven Huang–Rhys factors, moved by 10% or more. Searching 26 crossings in all coordinates changed their barriers by about 20% of their mean, and lowered 5 by over 0.1 eV. In a small cell, VASP's HSE06 repeated 172 sums of the two relaxation energies to 0.3% of their mean in the wider gaps, and to 0.5% in the narrower. In one more it ended in another electronic state, and was 55% higher. A barrier that rests on an extended curve is rough. Searching 61 defects again, with three times the random moves, found a lower state at 7 of their 183 stable charges (4%).", "definitions": "Q is the mass-weighted distance along the straight line from the higher charge's minimum (x = 0) to the lower's (x = 1). A charge's relaxation energy is its energy at the other's structure above its own minimum. Its phonon energy is from the cell's curvature along Q about that minimum, and its Huang–Rhys factor counts the phonons in its relaxation. A barrier on the curves is the least classical energy at which the two states meet, with the carrier at its band's edge. Tunnelling or a crossing off the line can make a real activation energy far lower, and a repulsive centre's field adds to it. Marcus's is (released − λ)²/4λ, for the mean relaxation energy λ, where the two are within twofold. A capture is inverted if it releases more than the final charge's relaxation energy. Light's energies are vertical ones, between the level and that band's edge. They're given where they lie in the gap and both charges keep the carrier on the defect, and don't show that it glows. A width is at half height, for a Gaussian. It takes one vibration along the line for all those in the cell, and so is narrower than they would give wherever soft and stiff ones both take part. A cross-section is for direct capture by many phonons alone, into one final structure, and is the coefficient over √(3kT/m), with the density-of-states mass. It leaves out capture through excited or hydrogen-like states, other vibrations, Auger capture and light, so a real one can be far larger. The carrier is taken to be in its band, though many oxides trap holes by themselves. A host's atom between the sites, with an empty site beside it, has sometimes just swung aside by about 1 Å, with its bonds whole. A small v is a vacancy.", "notes_with_values_in_HSE06_unless_they_name_another_method": ["In this host HSE06 traps a hole with no defect, about 0.35 eV from its band's edge. So a defect binds one only by as much as its level is deeper than that.", "Some of these results are doubtful; see the notes after them."], "band_gap_eV": {"HSE06": 5.62, "DD-r²SCAN": 6.33, "HISS": 6.49, "r²SCAN": 4.47}, "level_above_valence_band_eV": {"HSE06": 3.06, "DD-r²SCAN": 3.29, "HISS": 3.47, "r²SCAN": 2.4}, "distance_between_the_minima_u½Å": {"HSE06": 1.34, "DD-r²SCAN": 1.33, "HISS": 1.34, "r²SCAN": 1.28}, "longest_move_of_an_atom_Å": {"HSE06": 0.09, "DD-r²SCAN": 0.09, "HISS": 0.09, "r²SCAN": 0.09}, "part_of_each_relaxation_energy_from_ions_beyond_the_cell_eV": 0.29, "states": [{"charge": 2, "net_spin_μB": 1, "structure_in_HSE06": "One W lies on a 7-fold site of Hf, with 7 O at 1.98 to 2.12 Å and 1 H at 2.40 Å. One H lies between the sites, with 1 O at 0.97 Å. Those two atoms are 2.40 Å apart.", "relaxation_energy_eV": {"HSE06": 0.89, "DD-r²SCAN": 0.92, "HISS": 0.97, "r²SCAN": 0.82}, "phonon_energy_meV": {"HSE06": 54, "DD-r²SCAN": 56, "HISS": 57, "r²SCAN": 53}, "Huang_Rhys_factor": {"HSE06": 15.0, "DD-r²SCAN": 15.0, "HISS": 15.0, "r²SCAN": 13.0}}, {"charge": 1, "net_spin_μB": 2, "structure_in_HSE06": "One W lies on a 7-fold site of Hf, with 7 O at 2.03 to 2.21 Å and 1 H at 2.40 Å. One H lies between the sites, with 1 O at 0.97 Å. Those two atoms are 2.40 Å apart.", "relaxation_energy_eV": {"HSE06": 0.88, "DD-r²SCAN": 0.91, "HISS": 0.96, "r²SCAN": 0.8}, "phonon_energy_meV": {"HSE06": 52, "DD-r²SCAN": 54, "HISS": 55, "r²SCAN": 51}, "Huang_Rhys_factor": {"HSE06": 15.0, "DD-r²SCAN": 15.0, "HISS": 16.0, "r²SCAN": 14.0}}], "electron_capture": {"reaction": "W_Hf–H_i(+2) + e⁻ → W_Hf–H_i(+1)", "centre": "attractive", "energy_released_eV": {"HSE06": 2.56, "DD-r²SCAN": 3.04, "HISS": 3.03, "r²SCAN": 2.07}, "Marcus's_barrier_eV": {"HSE06": 0.79, "DD-r²SCAN": 1.24, "HISS": 1.1, "r²SCAN": 0.49}, "emitted_light_eV": {"HSE06": 1.68, "DD-r²SCAN": 2.13, "HISS": 2.06, "r²SCAN": 1.27}, "its_width_at_0_K_eV": {"HSE06": 0.55, "DD-r²SCAN": 0.56, "HISS": 0.58, "r²SCAN": 0.52}, "absorbed_light_that_frees_the_carrier_eV": {"HSE06": 3.44, "DD-r²SCAN": 3.95, "HISS": 3.99, "r²SCAN": 2.89}, "doubts_on_the_cross_section": "An attractive centre often captures much faster through its hydrogen-like states.", "direct_multiphonon_cross_section_at_300_K_cm²": {"HSE06": 8.9e-22, "DD-r²SCAN": 1.1e-24, "HISS": 9.2e-24, "r²SCAN": 1.2e-19}, "its_range_among_the_hybrids_in_decades": 2.9, "in_HSE06": {"coupling_eV_per_u½Å": 0.0045, "coupling_taken_at": "W_Hf–H_i(+1)", "Sommerfeld_factor_at_300_K": 18.0, "coefficient_at_300_K_cm³_per_s": 7.7e-15, "cross_section_cm²": {"150 K": 4.8e-22, "450 K": 3.6e-21}, "its_activation_energy_near_300_K_eV": 0.06}}, "hole_capture": {"reaction": "W_Hf–H_i(+1) + h⁺ → W_Hf–H_i(+2)", "centre": "repulsive", "energy_released_eV": {"HSE06": 3.06, "DD-r²SCAN": 3.29, "HISS": 3.47, "r²SCAN": 2.4}, "barrier_rests_on_an_extended_curve_in": "HSE06, DD-r²SCAN, HISS and r²SCAN", "Marcus's_barrier_eV": {"HSE06": 1.34, "DD-r²SCAN": 1.55, "HISS": 1.62, "r²SCAN": 0.78}, "emitted_light_eV": {"HSE06": 2.18, "DD-r²SCAN": 2.38, "HISS": 2.5, "r²SCAN": 1.58}, "its_width_at_0_K_eV": {"HSE06": 0.55, "DD-r²SCAN": 0.56, "HISS": 0.58, "r²SCAN": 0.53}, "absorbed_light_that_frees_the_carrier_eV": {"HSE06": 3.94, "DD-r²SCAN": 4.2, "HISS": 4.43, "r²SCAN": 3.2}, "doubts_on_the_cross_section": "In HSE06 the capture releases over three times its relaxation energy, where one vibration gives far too little, and other routes usually take over. The coupling along the line is very weak, as it is where symmetry forbids it, so other vibrations, or a band just past the edge, may carry the capture.", "direct_multiphonon_cross_section_at_300_K_cm²": {"HSE06": "under 1e-24", "DD-r²SCAN": "under 1e-24", "HISS": "under 1e-24", "r²SCAN": "under 1e-24"}, "in_HSE06": {"coupling_eV_per_u½Å": 0.0004, "coupling_taken_at": "W_Hf–H_i(+2)", "Sommerfeld_factor_at_300_K": 0.016}}, "agreement_between_methods": {"the_level_lies": {"in the gap's upper half": "HSE06, DD-r²SCAN, HISS and r²SCAN"}, "the_lower_barrier_on_the_curves_is": {"the electron's": "HSE06, DD-r²SCAN, HISS and r²SCAN"}, "the_electron's_capture_is": {"inverted": "HSE06, DD-r²SCAN, HISS and r²SCAN"}, "the_hole's_capture_is": {"inverted": "HSE06, DD-r²SCAN, HISS and r²SCAN"}, "range_of_λ_among_the_hybrids_as_percent_of_its_mean": 9}, "atoms_in_HSE06": {"orbital_that_takes_the_carrier": "By Löwdin's projections at x = 0.5 and one k-point, which can make like atoms differ, it has 72% on W1 (mostly d), and 1% on the half of the atoms that is furthest from the defect.", "bonds_and_near_distances_that_change_most_Å_from_+2_to_+1": ["O3–W1 1.979 → 2.067", "O5–W1 2.029 → 2.116", "O8–W1 2.124 → 2.210", "Hf2–O3 2.314 → 2.240", "Zr1–O1 2.433 → 2.361", "O1–W1 2.069 → 2.129"], "columns": "atom | place at x = 0, in Å from the defect's middle | move to x = 1, in Å | moments at x = 0 and 1, in μB | Bader charges likewise", "nearest_atoms": ["O1 | -0.81 -0.58 -0.43 | -0.01 -0.04 -0.04 | 0.02 0.04 | -1.28 -1.29", "O2 | 0.99 -2.56 -1.10 | 0.00 -0.03 -0.01 | 0.00 0.00 | -1.40 -1.40", "O3 | 1.01 2.39 -1.07 | 0.06 0.05 -0.02 | 0.02 0.05 | -1.30 -1.34", "O4 | 0.46 0.13 1.83 | 0.03 -0.05 0.04 | 0.01 0.03 | -1.30 -1.33", "O6 | -1.32 2.03 1.41 | -0.06 0.02 0.01 | 0.04 0.05 | -1.33 -1.34", "O7 | 1.22 2.42 1.39 | 0.01 0.03 0.03 | 0.03 0.05 | -1.33 -1.34", "O8 | -1.47 1.93 -1.05 | -0.06 0.06 -0.03 | 0.02 0.03 | -1.34 -1.35", "Zr1 | -0.33 -1.71 -2.54 | 0.00 0.01 0.02 | 0.00 0.01 | 2.72 2.72", "O9 | -1.61 -2.91 -1.13 | -0.01 -0.03 0.00 | 0.00 0.00 | -1.39 -1.39", "O10 | 1.22 -2.60 1.41 | 0.01 -0.02 -0.01 | 0.00 0.00 | -1.39 -1.39", "Hf1 | -2.73 -1.69 0.19 | 0.01 0.00 0.00 | 0.00 0.01 | 2.78 2.78", "Hf2 | 2.67 3.44 0.15 | -0.01 -0.02 -0.01 | 0.00 0.01 | 2.78 2.78"]}, "curves_in_HSE06": {"columns": "x | Q in u½Å | the cell's energy in eV above its own minimum, of W_Hf–H_i(+2) | of W_Hf–H_i(+1). Brackets mark a point that the curve leaves out, as one charge's electrons are changing their state there or before it, and a dash one that wasn't obtained.", "points": ["-1.95 | -2.61 | 2.609 | (4.811)", "-1.45 | -1.94 | 1.409 | 3.607", "-0.96 | -1.29 | 0.608 | 2.323", "-0.48 | -0.64 | 0.145 | 1.306", "0.00 | 0.00 | 0.000 | 0.594", "0.25 | 0.33 | 0.039 | 0.333", "0.50 | 0.67 | 0.153 | 0.147", "0.75 | 1.00 | 0.342 | 0.037", "1.00 | 1.34 | 0.601 | 0.000", "1.49 | 1.99 | 1.306 | 0.137", "2.02 | 2.71 | (2.335) | 0.596", "2.57 | 3.45 | – | 1.396", "3.16 | 4.23 | – | 2.596"]}, "host_crystal": {"primitive_cell_Å": ["0.0000 5.0511 0.0000", "-0.0077 0.0000 5.0781", "5.2654 0.0000 -0.0080"], "supercell_matrix": [[-2, 1, -1], [1, -2, -1], [-1, -2, 1]], "nearest_image_Å": 12.5, "means_over_directions_in_r²SCAN": {"optical_permittivity": 4.88, "static_permittivity": 23.6, "mean_longitudinal_optical_phonon_meV": 83}, "masses_of_one_band_and_valley_in_HSE06": {"electron": {"density_of_states": 1.8, "harmonic_mean": 1.8}, "hole": {"density_of_states": 2.5, "harmonic_mean": 1.7}}}, "notes_on_the_results": {"notes_with_values_in_HSE06_unless_they_name_another_method": ["This W_Hf–H_i(+2) lies 0.16 eV above the lowest that was found at that charge, and so is metastable. The level between the two charges' lowest states is at 3.23 eV from the valence band's edge.", "In the search for starts this pair at +2 lay above its separated parts at every Fermi level, so there it isn't bound, and would last only while they can't move."]}, "run_times": ["HSE06 relaxation and search for lower electronic states in our DFT code, 4 runs (145 atoms): 37 to 53 s each on one H100.", "HSE06 in our DFT code: both charges' relaxations, the points of both curves, and the searches for lower electronic states (145 atoms): 342 s on one H100.", "HSE06 relaxation of the perfect supercell, and band edges in the primitive cell, in our DFT code (144 atoms): 24 s on one H200.", "HSE06 electron–phonon couplings with the band edges in our DFT code (145 atoms): 224 s on one H100.", "DD-r²SCAN in our DFT code: both charges' relaxations, the points of both curves, and the searches for lower electronic states (145 atoms): 431 s on one H100.", "DD-r²SCAN relaxation of the perfect supercell, and band edges in the primitive cell, in our DFT code (144 atoms): 24 s on one H200.", "HISS in our DFT code: both charges' relaxations, the points of both curves, and the searches for lower electronic states (145 atoms): 454 s on one H100.", "HISS relaxation of the perfect supercell, and band edges in the primitive cell, in our DFT code (144 atoms): 34 s on one H200.", "r²SCAN in our DFT code: both charges' relaxations, the points of both curves, and the searches for lower electronic states (145 atoms): 1,516 s on 32 vCPUs (AMD EPYC 9755).", "r²SCAN relaxation of the perfect supercell, and band edges in the primitive cell, in our DFT code (144 atoms): 17 s on 32 vCPUs (AMD EPYC)."]}